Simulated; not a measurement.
{"formula": "Li2MnF5", "space_group": "C2/c", "property": "band gap and magnetic moments under pressure", "method": {"name": "r²SCAN+U (U = 1.7 eV on Mn), from cells of slightly less and more volume with the shape and atoms relaxed, at 0 K", "program": "dft", "known_error": "In our tests of r²SCAN on nine mostly stiff crystals without moments, the gap's dE/d ln V was on average 1.0 eV from the measured one and its dE/dP 7 meV per GPa, though a soft crystal's error per GPa can be many times that, and those tests say nothing of a magnet's slopes."}, "notes": ["The remaining notes are on the crystal's structure and ground state.", "In our tests on five chlorides and bromides, the gap in r²SCAN with a U was up to 1.5 eV too narrow. We have tested no fluoride, whose gap may be several eV too narrow.", "r²SCAN+U can choose the wrong magnetic order, or give one to a crystal that really has none."], "structure": {"cell": {"a": 9.902, "b": 4.968, "c": 7.365, "beta": 112.19}, "sites": [["Li", "8f", 0.1334, 0.4908, 0.238], ["Mn", "4a", 0, 0, 0], ["F", "4e", 0, 0.7842, 0.25], ["F", "8f", 0.0852, 0.3123, 0.4531], ["F", "8f", 0.1804, 0.1485, 0.148]], "relaxed_in": "r²SCAN+U (U = 1.7 eV on Mn)", "starting_structure": "a measured one from the Crystallography Open Database"}, "values": {"gap_slope_with_pressure_meV_per_GPa": -26.8, "gap_slope_with_log_volume_eV": 1.48, "least_direct_gap_slope_with_log_volume_eV": 1.32, "log_moment_slope_with_log_volume": 0.06, "hydrostatic_bulk_modulus_GPa": 55.3}, "ground_state": {"method": "r²SCAN+U", "program": "dft", "energy_above_hull_meV_per_atom": 0, "band_gap_eV": 2.35, "magnetic_order": "antiferromagnetic"}, "notes_on_the_results": {"notes": ["With 2% less and more volume (steps of 0.02 in ln V), and the shape and atoms relaxed, in the same magnetic order, the pressure changes by +1.15 and −1.06 GPa, which is a bulk modulus of 55.3 GPa. Each 1% of volume changes a by 0.53%, b by 0.17% and c by 0.35%, and the angles too.", "The r²SCAN+U gap changes by −29 meV when squeezed and by +30 meV when stretched, so dE/d ln V is 1.48 eV and dE/dP is −26.8 meV per GPa.", "The least direct gap changes by −26 meV when squeezed and by +27 meV when stretched, so its dE/d ln V is 1.32 eV and its dE/dP is −23.9 meV per GPa.", "The integral of the spin density's size, which is 0.51 μB per atom, changes by −0.12% when squeezed and by +0.12% when stretched, so d ln m/d ln V is 0.06."]}, "run_times": {"this_property": ["r²SCAN+U relaxation in a fixed cell, 9 runs (32 atoms, 120 k-points, spin-polarised): from 36 s (1 step) to 2.1 min (5 steps) on 16 vCPUs (AMD EPYC), summing to 14 min.", "r²SCAN+U single point with band energies, 3 runs (32 atoms, 120 k-points, spin-polarised): from 31 s (bands at 38 k-points) to 55 s (bands at 84 k-points) on 16 vCPUs (AMD EPYC), summing to 2.1 min.", "Together these used 4.4 vCPU-hours."]}}